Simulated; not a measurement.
{"material": "amorphous AlScO₃ on GaN", "family": "amorphous insulators on GaN and silicon carbide", "design": {"channel": "GaN", "host": "Sc", "guest": "Al", "share": 0.5, "nitrogen": 0}, "what": "one periodic stack of amorphous AlScO₃ and GaN(0001), with two interfaces", "formula": "Al24Ga120Sc24H18N120O81", "method": "Quenched from the melt with the learned potential PET-MAD, and partly relaxed in r²SCAN with the channel's inner planes held. The barriers use this stack's line-up, HSE06 edges for the channel, and dielectric-dependent PBE0 edges for the vibrating glass. The channel is two mirrored halves, whose backs are capped with hydrogen and face each other across a gap.", "check_against_measurements": {"summary": "Barriers for holes were compared with 18 photoemission values from three groups, mostly of simple oxides on GaN. A change of insulator within one group's values was 0.63 eV off, against 1.03 eV for predicting no change, but among the metal oxides alone it was hardly better than predicting no change. Barriers for electrons failed the same check (1.6 eV off, no better than no change), and oxynitrides, the interface's own dipole and the other properties are unchecked.", "properties": {"barrier for holes": {"bar": "missed, with an error in a change of 0.63 eV, where 0.5 was allowed and predicting no change gives 1.03", "least_change_taken_as_resolved": "0.65 eV"}}, "failed": {"barrier for electrons": "an error in a change of 1.63 eV, against a bar of 0.50 and 1.60 for predicting no change"}}, "known_limit": "Against 12 measured cases on GaN and SiC, ten of this method's conduction edges were within about 0.8 eV, as often high as low. MgO's was about 3 eV too low, and that of an oxide of Al and Ti 1.5 eV too high. So a change in the barrier for electrons between insulators was no better than predicting none.", "caveats": ["By our own rule, a cell is partly crystallised if its cations' strongest Bragg peak is over half a perfect crystal's. Glassy ones have 0.15 to 0.4 of it, and some lie between.", "The hybrid's gaps of these glasses can miss those of real films by about 2 eV either way. Silica's is 9.9 eV against a measured 8.9 (Afanas'ev and Stesmans, 2000), and MgO's barriers on GaN are 2.3 eV for holes and 0.1 for electrons, against a measured 1.2 and 2.8 (Supardan and colleagues, 2019)."], "against_photoemission": "This very pair wasn't compared. In the check's Al₂O₃ on GaN, the insulator's conduction edge over the channel's valence edge is 0.13 eV above the median of 3 series of measurements (whose values span 0.8 eV), and the barrier for holes is within 0.1 eV of the median of 2 series of measurements (whose values span 0.8 eV). In the check's Al₀.₆₄Ti₀.₃₆O₁.₆₈ on GaN, the insulator's conduction edge over the channel's valence edge is 1.55 eV above one group's measured value, and the barrier for holes is 0.66 eV above one group's measured value. This design may miss by another amount.", "quench_ps": 13.8, "partly_crystallised": false, "strongest_bragg_peak_of_the_cations": 0.251, "barriers_ev": {"electrons": 2.111, "holes": 1.269}, "r2scan_gap_at_one_k_point_ev": 2.348, "largest_force_left_ev_angstrom": 0.105, "structure_from_learned_potential": {"lattice_angstrom": [[9.567, 5.524, 0.0], [-9.567, 5.524, 0.0], [0.0, 0.0, 46.23]], "sites_fractional": [["Ga", 0.0043, 0.5027, 0.6074], ["Ga", 0.1665, 0.8343, 0.6069], ["Ga", 0.9998, 0.0009, 0.6057], ["Ga", 0.1719, 0.3352, 0.608], ["Ga", 0.3352, 0.6686, 0.6063], ["Ga", 0.3315, 0.1697, 0.6058], ["Ga", 0.5068, 0.5056, 0.6075], ["Ga", 0.6701, 0.8335, 0.6075], ["Ga", 0.5023, 0.0031, 0.6068], ["Ga", 0.669, 0.3365, 0.6057], ["Ga", 0.8362, 0.6709, 0.6066], ["Ga", 0.837, 0.1681, 0.6085], ["N", 0.1685, 0.6684, 0.5927], ["N", 0.3346, 0.0025, 0.5935], ["N", 0.1667, 0.1688, 0.5926], ["N", 0.3364, 0.5012, 0.5935], ["N", 0.5029, 0.8367, 0.594], ["N", 0.5008, 0.3357, 0.593], ["N", 0.6702, 0.6691, 0.5922], ["N", 0.834, 0.0022, 0.5929], ["N", 0.6707, 0.169, 0.5935], ["N", 0.837, 0.5024, 0.5934], ["N", 0.0018, 0.8358, 0.5924], ["N", 0.0045, 0.3354, 0.5942], ["Ga", 0.1666, 0.6666, 0.5507], ["Ga", 0.3333, 0.0, 0.5509], ["Ga", 0.1665, 0.1672, 0.5505], ["Ga", 0.3336, 0.4997, 0.5511], ["Ga", 0.5008, 0.8338, 0.5511], ["Ga", 0.5001, 0.3341, 0.5507], ["Ga", 0.6671, 0.667, 0.5506], ["Ga", 0.8331, 0.0003, 0.5509], ["Ga", 0.6677, 0.1668, 0.551], ["Ga", 0.8342, 0.5007, 0.5509], ["Ga", 0.0001, 0.8335, 0.5505], ["Ga", 0.0007, 0.3334, 0.5514], ["N", 0.0, 0.5, 0.5369], ["N", 0.1667, 0.8333, 0.5369], ["N", 0.0, 0.0, 0.5369], ["N", 0.1667, 0.3333, 0.5369], ["N", 0.3333, 0.6667, 0.5369], ["N", 0.3333, 0.1667, 0.5369], ["N", 0.5, 0.5, 0.5369], ["N", 0.6667, 0.8333, 0.5369], ["N", 0.5, 0.0, 0.5369], ["N", 0.6667, 0.3333, 0.5369], ["N", 0.8333, 0.6667, 0.5369], ["N", 0.8333, 0.1667, 0.5369], ["Ga", 0.0, 0.5, 0.4946], ["Ga", 0.1667, 0.8333, 0.4946], ["Ga", 0.0, 0.0, 0.4946], ["Ga", 0.1667, 0.3333, 0.4946], ["Ga", 0.3333, 0.6667, 0.4946], ["Ga", 0.3333, 0.1667, 0.4946], ["Ga", 0.5, 0.5, 0.4946], ["Ga", 0.6667, 0.8333, 0.4946], ["Ga", 0.5, 0.0, 0.4946], ["Ga", 0.6667, 0.3333, 0.4946], ["Ga", 0.8333, 0.6667, 0.4946], ["Ga", 0.8333, 0.1667, 0.4946], ["N", 0.1667, 0.6667, 0.4807], ["N", 0.3333, 1.0, 0.4807], ["N", 0.1667, 0.1667, 0.4807], ["N", 0.3333, 0.5, 0.4807], ["N", 0.5, 0.8333, 0.4807], ["N", 0.5, 0.3333, 0.4807], ["N", 0.6667, 0.6667, 0.4807], ["N", 0.8333, 1.0, 0.4807], ["N", 0.6667, 0.1667, 0.4807], ["N", 0.8333, 0.5, 0.4807], ["N", 0.0, 0.8333, 0.4807], ["N", 1.0, 0.3333, 0.4807], ["Ga", 0.1667, 0.6667, 0.4384], ["Ga", 0.3333, 1.0, 0.4384], ["Ga", 0.1667, 0.1667, 0.4384], ["Ga", 0.3333, 0.5, 0.4384], ["Ga", 0.5, 0.8333, 0.4384], ["Ga", 0.5, 0.3333, 0.4384], ["Ga", 0.6667, 0.6667, 0.4384], ["Ga", 0.8333, 1.0, 0.4384], ["Ga", 0.6667, 0.1667, 0.4384], ["Ga", 0.8333, 0.5, 0.4384], ["Ga", 0.0, 0.8333, 0.4384], ["Ga", 1.0, 0.3333, 0.4384], ["N", 0.0, 0.5, 0.4245], ["N", 0.1667, 0.8333, 0.4245], ["N", 0.0, 0.0, 0.4245], ["N", 0.1667, 0.3333, 0.4245], ["N", 0.3333, 0.6667, 0.4245], ["N", 0.3333, 0.1667, 0.4245], ["N", 0.5, 0.5, 0.4245], ["N", 0.6667, 0.8333, 0.4245], ["N", 0.5, 0.0, 0.4245], ["N", 0.6667, 0.3333, 0.4245], ["N", 0.8333, 0.6667, 0.4245], ["N", 0.8333, 0.1667, 0.4245], ["Ga", 0.0, 0.5, 0.3822], ["Ga", 0.1667, 0.8333, 0.3822], ["Ga", 0.0, 0.0, 0.3822], ["Ga", 0.1667, 0.3333, 0.3822], ["Ga", 0.3333, 0.6667, 0.3822], ["Ga", 0.3333, 0.1667, 0.3822], ["Ga", 0.5, 0.5, 0.3822], ["Ga", 0.6667, 0.8333, 0.3822], ["Ga", 0.5, 0.0, 0.3822], ["Ga", 0.6667, 0.3333, 0.3822], ["Ga", 0.8333, 0.6667, 0.3822], ["Ga", 0.8333, 0.1667, 0.3822], ["N", 0.1667, 0.6667, 0.3683], ["N", 0.3333, 1.0, 0.3683], ["N", 0.1667, 0.1667, 0.3683], ["N", 0.3333, 0.5, 0.3683], ["N", 0.5, 0.8333, 0.3683], ["N", 0.5, 0.3333, 0.3683], ["N", 0.6667, 0.6667, 0.3683], ["N", 0.8333, 1.0, 0.3683], ["N", 0.6667, 0.1667, 0.3683], ["N", 0.8333, 0.5, 0.3683], ["N", 0.0, 0.8333, 0.3683], ["N", 1.0, 0.3333, 0.3683], ["H", 0.3333, 1.0, 0.3463], ["H", 0.1667, 0.1667, 0.3463], ["H", 0.3333, 0.5, 0.3463], ["H", 0.5, 0.8333, 0.3463], ["H", 0.6667, 0.6667, 0.3463], ["H", 0.6667, 0.1667, 0.3463], ["H", 0.8333, 0.5, 0.3463], ["H", 0.0, 0.8333, 0.3463], ["H", 1.0, 0.3333, 0.3463], ["Ga", 0.001, 0.5003, 0.0], ["Ga", 0.1659, 0.8351, 0.0017], ["Ga", 0.9983, 0.0016, 0.998], ["Ga", 0.168, 0.3337, 0.9997], ["Ga", 0.3334, 0.6648, 0.0006], ["Ga", 0.3344, 0.1695, 0.9996], ["Ga", 0.5025, 0.5004, 0.0023], ["Ga", 0.6672, 0.8266, 0.9965], ["Ga", 0.5023, 0.9984, 0.0019], ["Ga", 0.6687, 0.3309, 0.0005], ["Ga", 0.8343, 0.664, 0.0024], ["Ga", 0.8332, 0.164, 0.9982], ["N", 0.1661, 0.6672, 0.0143], ["N", 0.3361, 0.0036, 0.0141], ["N", 0.1662, 0.1663, 0.0136], ["N", 0.3337, 0.499, 0.0144], ["N", 0.5027, 0.8303, 0.0133], ["N", 0.5022, 0.3316, 0.0138], ["N", 0.6678, 0.6654, 0.015], ["N", 0.8306, 0.997, 0.0121], ["N", 0.6697, 0.1654, 0.0141], ["N", 0.8345, 0.4961, 0.0148], ["N", 0.9989, 0.8358, 0.0136], ["N", 0.9996, 0.3311, 0.0126], ["Ga", 0.1665, 0.6665, 0.0563], ["Ga", 0.334, 0.0011, 0.0564], ["Ga", 0.1664, 0.1664, 0.0558], ["Ga", 0.333, 0.4998, 0.0564], ["Ga", 0.5012, 0.8325, 0.0558], ["Ga", 0.5003, 0.3327, 0.0563], ["Ga", 0.6668, 0.6674, 0.0565], ["Ga", 0.8326, 0.9992, 0.055], ["Ga", 0.6678, 0.1667, 0.0562], ["Ga", 0.8336, 0.4992, 0.0566], ["Ga", 0.9999, 0.8345, 0.0561], ["Ga", 0.9997, 0.3326, 0.0556], ["N", 0.0, 0.5, 0.07], ["N", 0.1667, 0.8333, 0.07], ["N", 0.0, 0.0, 0.07], ["N", 0.1667, 0.3333, 0.07], ["N", 0.3333, 0.6667, 0.07], ["N", 0.3333, 0.1667, 0.07], ["N", 0.5, 0.5, 0.07], ["N", 0.6667, 0.8333, 0.07], ["N", 0.5, 0.0, 0.07], ["N", 0.6667, 0.3333, 0.07], ["N", 0.8333, 0.6667, 0.07], ["N", 0.8333, 0.1667, 0.07], ["Ga", 0.0, 0.5, 0.1124], ["Ga", 0.1667, 0.8333, 0.1124], ["Ga", 0.0, 0.0, 0.1124], ["Ga", 0.1667, 0.3333, 0.1124], ["Ga", 0.3333, 0.6667, 0.1124], ["Ga", 0.3333, 0.1667, 0.1124], ["Ga", 0.5, 0.5, 0.1124], ["Ga", 0.6667, 0.8333, 0.1124], ["Ga", 0.5, 0.0, 0.1124], ["Ga", 0.6667, 0.3333, 0.1124], ["Ga", 0.8333, 0.6667, 0.1124], ["Ga", 0.8333, 0.1667, 0.1124], ["N", 0.1667, 0.6667, 0.1262], ["N", 0.3333, 1.0, 0.1262], ["N", 0.1667, 0.1667, 0.1262], ["N", 0.3333, 0.5, 0.1262], ["N", 0.5, 0.8333, 0.1262], ["N", 0.5, 0.3333, 0.1262], ["N", 0.6667, 0.6667, 0.1262], ["N", 0.8333, 1.0, 0.1262], ["N", 0.6667, 0.1667, 0.1262], ["N", 0.8333, 0.5, 0.1262], ["N", 0.0, 0.8333, 0.1262], ["N", 1.0, 0.3333, 0.1262], ["Ga", 0.1667, 0.6667, 0.1685], ["Ga", 0.3333, 1.0, 0.1685], ["Ga", 0.1667, 0.1667, 0.1685], ["Ga", 0.3333, 0.5, 0.1685], ["Ga", 0.5, 0.8333, 0.1685], ["Ga", 0.5, 0.3333, 0.1685], ["Ga", 0.6667, 0.6667, 0.1685], ["Ga", 0.8333, 1.0, 0.1685], ["Ga", 0.6667, 0.1667, 0.1685], ["Ga", 0.8333, 0.5, 0.1685], ["Ga", 0.0, 0.8333, 0.1685], ["Ga", 1.0, 0.3333, 0.1685], ["N", 0.0, 0.5, 0.1824], ["N", 0.1667, 0.8333, 0.1824], ["N", 0.0, 0.0, 0.1824], ["N", 0.1667, 0.3333, 0.1824], ["N", 0.3333, 0.6667, 0.1824], ["N", 0.3333, 0.1667, 0.1824], ["N", 0.5, 0.5, 0.1824], ["N", 0.6667, 0.8333, 0.1824], ["N", 0.5, 0.0, 0.1824], ["N", 0.6667, 0.3333, 0.1824], ["N", 0.8333, 0.6667, 0.1824], ["N", 0.8333, 0.1667, 0.1824], ["Ga", 0.0, 0.5, 0.2247], ["Ga", 0.1667, 0.8333, 0.2247], ["Ga", 0.0, 0.0, 0.2247], ["Ga", 0.1667, 0.3333, 0.2247], ["Ga", 0.3333, 0.6667, 0.2247], ["Ga", 0.3333, 0.1667, 0.2247], ["Ga", 0.5, 0.5, 0.2247], ["Ga", 0.6667, 0.8333, 0.2247], ["Ga", 0.5, 0.0, 0.2247], ["Ga", 0.6667, 0.3333, 0.2247], ["Ga", 0.8333, 0.6667, 0.2247], ["Ga", 0.8333, 0.1667, 0.2247], ["N", 0.1667, 0.6667, 0.2386], ["N", 0.3333, 1.0, 0.2386], ["N", 0.1667, 0.1667, 0.2386], ["N", 0.3333, 0.5, 0.2386], ["N", 0.5, 0.8333, 0.2386], ["N", 0.5, 0.3333, 0.2386], ["N", 0.6667, 0.6667, 0.2386], ["N", 0.8333, 1.0, 0.2386], ["N", 0.6667, 0.1667, 0.2386], ["N", 0.8333, 0.5, 0.2386], ["N", 0.0, 0.8333, 0.2386], ["N", 1.0, 0.3333, 0.2386], ["H", 0.3333, 1.0, 0.2606], ["H", 0.1667, 0.1667, 0.2606], ["H", 0.3333, 0.5, 0.2606], ["H", 0.5, 0.8333, 0.2606], ["H", 0.6667, 0.6667, 0.2606], ["H", 0.6667, 0.1667, 0.2606], ["H", 0.8333, 0.5, 0.2606], ["H", 0.0, 0.8333, 0.2606], ["H", 1.0, 0.3333, 0.2606], ["O", 0.3241, 0.6612, 0.6463], ["Sc", 0.763, 0.5913, 0.8164], ["O", 0.0309, 0.1717, 0.6918], ["Al", 0.7017, 0.5699, 0.7286], ["O", 0.9714, 0.4529, 0.8128], ["O", 0.8511, 0.3625, 0.6968], ["O", 0.6416, 0.962, 0.6976], ["O", 0.8452, 0.5389, 0.7407], ["Sc", 0.1569, 0.5242, 0.935], ["O", 0.2456, 0.5581, 0.8044], ["O", 0.1837, 0.8682, 0.9624], ["O", 0.9061, 0.7464, 0.7888], ["Al", 0.1987, 0.8148, 0.8853], ["O", 0.0142, 0.0308, 0.958], ["Sc", 0.1837, 0.6869, 0.6712], ["Sc", 0.5022, 0.2499, 0.7856], ["O", 0.1546, 0.0248, 0.7976], ["Sc", 0.8162, 0.9914, 0.6744], ["O", 0.7305, 0.1539, 0.7971], ["O", 0.3139, 0.9715, 0.9125], ["O", 0.0401, 0.8312, 0.8884], ["O", 0.6407, 0.675, 0.8064], ["O", 0.3422, 0.8554, 0.6946], ["O", 0.0724, 0.2532, 0.7984], ["O", 0.9042, 0.4722, 0.8984], ["Sc", 0.8793, 0.1322, 0.7742], ["O", 0.8355, 0.671, 0.6466], ["Al", 0.5091, 0.9825, 0.6828], ["O", 0.1875, 0.355, 0.9594], ["O", 0.833, 0.8304, 0.6893], ["O", 0.694, 0.5693, 0.8573], ["Al", 0.6903, 0.1232, 0.8774], ["O", 0.8116, 0.6278, 0.9634], ["O", 0.3574, 0.4103, 0.9097], ["O", 0.6903, 0.831, 0.6466], ["O", 0.4503, 0.8214, 0.8051], ["O", 0.6448, 0.2611, 0.7471], ["Sc", 0.3049, 0.9426, 0.7303], ["Al", 0.1567, 0.1524, 0.6651], ["O", 0.1806, 0.7718, 0.799], ["Al", 0.788, 0.3092, 0.8177], ["O", 0.3606, 0.1373, 0.7449], ["O", 0.6849, 0.7046, 0.7438], ["Al", 0.0998, 0.4012, 0.8167], ["O", 0.2723, 0.9882, 0.8621], ["Sc", 0.0084, 0.8441, 0.6729], ["O", 0.8545, 0.1669, 0.6483], ["Sc", 0.5248, 0.4495, 0.8821], ["O", 0.0253, 0.6847, 0.6964], ["Al", 0.1284, 0.0109, 0.8735], ["Sc", 0.5629, 0.7868, 0.73], ["O", 0.2098, 0.7012, 0.9121], ["Sc", 0.1758, 0.0224, 0.9386], ["O", 0.5251, 0.6603, 0.6942], ["Al", 0.4396, 0.0919, 0.8861], ["O", 0.53, 0.417, 0.7344], ["O", 0.5008, 0.1489, 0.6945], ["Sc", 0.3657, 0.9135, 0.8303], ["Al", 0.0619, 0.097, 0.8132], ["O", 0.5128, 0.0029, 0.9616], ["O", 0.129, 0.113, 0.9047], ["Sc", 0.209, 0.3166, 0.8763], ["O", 0.3816, 0.4527, 0.852], ["Al", 0.3444, 0.3615, 0.9457], ["Sc", 0.4379, 0.5569, 0.8147], ["Al", 0.6682, 0.6346, 0.947], ["O", 0.8466, 0.1474, 0.8942], ["Al", 0.8192, 0.3596, 0.7347], ["O", 0.6506, 0.3347, 0.6462], ["O", 0.313, 0.6669, 0.9611], ["Sc", 0.8241, 0.4815, 0.9385], ["Al", 0.4918, 0.1905, 0.6578], ["O", 0.5039, 0.4937, 0.9616], ["Al", 0.0871, 0.8574, 0.7849], ["O", 0.7923, 0.2721, 0.8551], ["O", 0.9461, 0.3225, 0.7485], ["O", 0.9964, 0.5011, 0.9596], ["O", 0.1473, 0.8144, 0.6462], ["O", 0.1502, 0.6281, 0.7498], ["Al", 0.6776, 0.6795, 0.6692], ["O", 0.6819, 0.3809, 0.8071], ["O", 0.0754, 0.3517, 0.9085], ["Sc", 0.7829, 0.8334, 0.7798], ["O", 0.8177, 0.156, 0.9568], ["Al", 0.5604, 0.9824, 0.7836], ["O", 0.6755, 0.9388, 0.7638], ["O", 0.1087, 0.8464, 0.7465], ["O", 0.2399, 0.3303, 0.7373], ["O", 0.4661, 0.2576, 0.8807], ["O", 0.2128, 0.7305, 0.8534], ["Sc", 0.3633, 0.5343, 0.6696], ["Al", 0.0848, 0.6388, 0.826], ["Sc", 0.9976, 0.3284, 0.6733], ["O", 0.5214, 0.0172, 0.8622], ["O", 0.1636, 0.0335, 0.6934], ["O", 0.0175, 0.0093, 0.6457], ["O", 0.3854, 0.603, 0.7542], ["Al", 0.3049, 0.7107, 0.7773], ["O", 0.3336, 0.1818, 0.6471], ["Al", 0.9458, 0.3411, 0.8808], ["O", 0.7008, 0.5651, 0.9144], ["Sc", 0.1524, 0.4552, 0.7365], ["Sc", 0.8224, 0.4926, 0.6693], ["O", 0.1767, 0.501, 0.694], ["Sc", 0.8654, 0.6267, 0.8796], ["Sc", 0.331, 0.8438, 0.9428], ["O", 0.3246, 0.1972, 0.9589], ["O", 0.9506, 0.0254, 0.7507], ["O", 0.9409, 0.6438, 0.8402], ["O", 0.6084, 0.1433, 0.909], ["Al", 0.5102, 0.249, 0.7253], ["O", 0.1135, 0.1269, 0.8501], ["O", 0.4612, 0.0652, 0.7989], ["Sc", 0.1169, 0.1184, 0.7286], ["O", 0.8812, 0.9964, 0.8068], ["O", 0.4261, 0.3983, 0.7888], ["Al", 0.0254, 0.6685, 0.7347], ["O", 0.7035, 0.5489, 0.6914], ["Sc", 0.9724, 0.1585, 0.929], ["Al", 0.4022, 0.4452, 0.7536], ["O", 0.4144, 0.8759, 0.754], ["O", 0.0011, 0.4973, 0.6481], ["O", 0.682, 0.3105, 0.96], ["O", 0.1878, 0.3251, 0.6492], ["O", 0.6726, 0.7864, 0.9584], ["O", 0.0843, 0.3775, 0.8548], ["O", 0.5025, 0.0379, 0.6469], ["Al", 0.6562, 0.1483, 0.9453], ["O", 0.5229, 0.5378, 0.6467]]}, "structure_after_r2scan": {"lattice_angstrom": [[9.567, 5.524, 0.0], [-9.567, 5.524, 0.0], [0.0, 0.0, 46.23]], "sites_fractional": [["Ga", 0.0033, 0.5014, 0.6075], ["Ga", 0.1656, 0.8328, 0.607], ["Ga", 0.9995, 0.9997, 0.6055], ["Ga", 0.1711, 0.3338, 0.608], ["Ga", 0.3342, 0.6675, 0.6064], ["Ga", 0.3309, 0.1688, 0.6061], ["Ga", 0.506, 0.5047, 0.6074], ["Ga", 0.6693, 0.8325, 0.6073], ["Ga", 0.5013, 0.0021, 0.607], ["Ga", 0.668, 0.3354, 0.606], ["Ga", 0.8354, 0.6698, 0.6065], ["Ga", 0.8358, 0.1667, 0.6083], ["N", 0.1676, 0.6672, 0.5928], ["N", 0.3337, 0.0016, 0.5936], ["N", 0.1666, 0.1681, 0.5926], ["N", 0.3357, 0.5004, 0.5935], ["N", 0.502, 0.8359, 0.594], ["N", 0.5001, 0.3347, 0.593], ["N", 0.6696, 0.6682, 0.5921], ["N", 0.8336, 0.0011, 0.5929], ["N", 0.6695, 0.168, 0.5935], ["N", 0.8359, 0.5011, 0.5934], ["N", 0.0013, 0.8346, 0.5923], ["N", 0.0039, 0.3343, 0.5942], ["Ga", 0.1665, 0.6666, 0.5508], ["Ga", 0.3332, 1.0, 0.551], ["Ga", 0.1666, 0.1672, 0.5505], ["Ga", 0.3335, 0.4997, 0.5512], ["Ga", 0.5006, 0.8338, 0.5512], ["Ga", 0.5, 0.334, 0.5508], ["Ga", 0.6671, 0.6669, 0.5506], ["Ga", 0.8331, 0.0002, 0.551], ["Ga", 0.6675, 0.1667, 0.5511], ["Ga", 0.834, 0.5005, 0.551], ["Ga", 0.0, 0.8333, 0.5506], ["Ga", 0.0007, 0.3334, 0.5515], ["N", 0.0, 0.5, 0.5369], ["N", 0.1667, 0.8333, 0.5369], ["N", 0.0, 0.0, 0.5369], ["N", 0.1667, 0.3333, 0.5369], ["N", 0.3333, 0.6667, 0.5369], ["N", 0.3333, 0.1667, 0.5369], ["N", 0.5, 0.5, 0.5369], ["N", 0.6667, 0.8333, 0.5369], ["N", 0.5, 0.0, 0.5369], ["N", 0.6667, 0.3333, 0.5369], ["N", 0.8333, 0.6667, 0.5369], ["N", 0.8333, 0.1667, 0.5369], ["Ga", 0.0, 0.5, 0.4946], ["Ga", 0.1667, 0.8333, 0.4946], ["Ga", 0.0, 0.0, 0.4946], ["Ga", 0.1667, 0.3333, 0.4946], ["Ga", 0.3333, 0.6667, 0.4946], ["Ga", 0.3333, 0.1667, 0.4946], ["Ga", 0.5, 0.5, 0.4946], ["Ga", 0.6667, 0.8333, 0.4946], ["Ga", 0.5, 0.0, 0.4946], ["Ga", 0.6667, 0.3333, 0.4946], ["Ga", 0.8333, 0.6667, 0.4946], ["Ga", 0.8333, 0.1667, 0.4946], ["N", 0.1667, 0.6667, 0.4807], ["N", 0.3333, 1.0, 0.4807], ["N", 0.1667, 0.1667, 0.4807], ["N", 0.3333, 0.5, 0.4807], ["N", 0.5, 0.8333, 0.4807], ["N", 0.5, 0.3333, 0.4807], ["N", 0.6667, 0.6667, 0.4807], ["N", 0.8333, 1.0, 0.4807], ["N", 0.6667, 0.1667, 0.4807], ["N", 0.8333, 0.5, 0.4807], ["N", 0.0, 0.8333, 0.4807], ["N", 1.0, 0.3333, 0.4807], ["Ga", 0.1667, 0.6667, 0.4384], ["Ga", 0.3333, 1.0, 0.4384], ["Ga", 0.1667, 0.1667, 0.4384], ["Ga", 0.3333, 0.5, 0.4384], ["Ga", 0.5, 0.8333, 0.4384], ["Ga", 0.5, 0.3333, 0.4384], ["Ga", 0.6667, 0.6667, 0.4384], ["Ga", 0.8333, 1.0, 0.4384], ["Ga", 0.6667, 0.1667, 0.4384], ["Ga", 0.8333, 0.5, 0.4384], ["Ga", 0.0, 0.8333, 0.4384], ["Ga", 1.0, 0.3333, 0.4384], ["N", 0.0, 0.5, 0.4245], ["N", 0.1667, 0.8333, 0.4245], ["N", 0.0, 0.0, 0.4245], ["N", 0.1667, 0.3333, 0.4245], ["N", 0.3333, 0.6667, 0.4245], ["N", 0.3333, 0.1667, 0.4245], ["N", 0.5, 0.5, 0.4245], ["N", 0.6667, 0.8333, 0.4245], ["N", 0.5, 0.0, 0.4245], ["N", 0.6667, 0.3333, 0.4245], ["N", 0.8333, 0.6667, 0.4245], ["N", 0.8333, 0.1667, 0.4245], ["Ga", 0.0, 0.5, 0.3822], ["Ga", 0.1667, 0.8333, 0.3822], ["Ga", 0.0, 0.0, 0.3822], ["Ga", 0.1667, 0.3333, 0.3822], ["Ga", 0.3333, 0.6667, 0.3822], ["Ga", 0.3333, 0.1667, 0.3822], ["Ga", 0.5, 0.5, 0.3822], ["Ga", 0.6667, 0.8333, 0.3822], ["Ga", 0.5, 0.0, 0.3822], ["Ga", 0.6667, 0.3333, 0.3822], ["Ga", 0.8333, 0.6667, 0.3822], ["Ga", 0.8333, 0.1667, 0.3822], ["N", 0.1667, 0.6667, 0.3683], ["N", 0.3333, 1.0, 0.3683], ["N", 0.1667, 0.1667, 0.3683], ["N", 0.3333, 0.5, 0.3683], ["N", 0.5, 0.8333, 0.3683], ["N", 0.5, 0.3333, 0.3683], ["N", 0.6667, 0.6667, 0.3683], ["N", 0.8333, 1.0, 0.3683], ["N", 0.6667, 0.1667, 0.3683], ["N", 0.8333, 0.5, 0.3683], ["N", 0.0, 0.8333, 0.3683], ["N", 1.0, 0.3333, 0.3683], ["H", 0.3333, 1.0, 0.3463], ["H", 0.1667, 0.1667, 0.3463], ["H", 0.3333, 0.5, 0.3463], ["H", 0.5, 0.8333, 0.3463], ["H", 0.6667, 0.6667, 0.3463], ["H", 0.6667, 0.1667, 0.3463], ["H", 0.8333, 0.5, 0.3463], ["H", 0.0, 0.8333, 0.3463], ["H", 1.0, 0.3333, 0.3463], ["Ga", 0.9992, 0.5004, 0.9997], ["Ga", 0.1642, 0.8354, 0.0017], ["Ga", 0.9965, 0.0021, 0.9981], ["Ga", 0.1659, 0.3338, 0.9995], ["Ga", 0.3316, 0.6651, 0.0003], ["Ga", 0.3325, 0.1697, 0.9994], ["Ga", 0.5002, 0.5001, 0.0021], ["Ga", 0.6652, 0.8266, 0.9965], ["Ga", 0.5002, 0.9983, 0.0018], ["Ga", 0.667, 0.3309, 0.0005], ["Ga", 0.8323, 0.6638, 0.0022], ["Ga", 0.831, 0.1638, 0.9981], ["N", 0.1644, 0.6673, 0.0142], ["N", 0.3346, 0.0041, 0.014], ["N", 0.1649, 0.1668, 0.0136], ["N", 0.3321, 0.4993, 0.0142], ["N", 0.5011, 0.8305, 0.0132], ["N", 0.5006, 0.3317, 0.0137], ["N", 0.6659, 0.6651, 0.0149], ["N", 0.8288, 0.9971, 0.0122], ["N", 0.668, 0.1654, 0.0141], ["N", 0.8329, 0.4963, 0.0146], ["N", 0.9969, 0.8357, 0.0136], ["N", 0.9978, 0.3312, 0.0126], ["Ga", 0.1662, 0.6665, 0.0562], ["Ga", 0.3338, 0.0013, 0.0562], ["Ga", 0.1662, 0.1665, 0.0557], ["Ga", 0.3328, 0.4999, 0.0563], ["Ga", 0.5009, 0.8325, 0.0556], ["Ga", 0.5001, 0.3327, 0.0562], ["Ga", 0.6665, 0.6673, 0.0564], ["Ga", 0.8323, 0.9992, 0.055], ["Ga", 0.6676, 0.1667, 0.0562], ["Ga", 0.8335, 0.4993, 0.0565], ["Ga", 0.9995, 0.8344, 0.0561], ["Ga", 0.9994, 0.3326, 0.0555], ["N", 0.0, 0.5, 0.07], ["N", 0.1667, 0.8333, 0.07], ["N", 0.0, 0.0, 0.07], ["N", 0.1667, 0.3333, 0.07], ["N", 0.3333, 0.6667, 0.07], ["N", 0.3333, 0.1667, 0.07], ["N", 0.5, 0.5, 0.07], ["N", 0.6667, 0.8333, 0.07], ["N", 0.5, 0.0, 0.07], ["N", 0.6667, 0.3333, 0.07], ["N", 0.8333, 0.6667, 0.07], ["N", 0.8333, 0.1667, 0.07], ["Ga", 0.0, 0.5, 0.1124], ["Ga", 0.1667, 0.8333, 0.1124], ["Ga", 0.0, 0.0, 0.1124], ["Ga", 0.1667, 0.3333, 0.1124], ["Ga", 0.3333, 0.6667, 0.1124], ["Ga", 0.3333, 0.1667, 0.1124], ["Ga", 0.5, 0.5, 0.1124], ["Ga", 0.6667, 0.8333, 0.1124], ["Ga", 0.5, 0.0, 0.1124], ["Ga", 0.6667, 0.3333, 0.1124], ["Ga", 0.8333, 0.6667, 0.1124], ["Ga", 0.8333, 0.1667, 0.1124], ["N", 0.1667, 0.6667, 0.1262], ["N", 0.3333, 1.0, 0.1262], ["N", 0.1667, 0.1667, 0.1262], ["N", 0.3333, 0.5, 0.1262], ["N", 0.5, 0.8333, 0.1262], ["N", 0.5, 0.3333, 0.1262], ["N", 0.6667, 0.6667, 0.1262], ["N", 0.8333, 1.0, 0.1262], ["N", 0.6667, 0.1667, 0.1262], ["N", 0.8333, 0.5, 0.1262], ["N", 0.0, 0.8333, 0.1262], ["N", 1.0, 0.3333, 0.1262], ["Ga", 0.1667, 0.6667, 0.1685], ["Ga", 0.3333, 1.0, 0.1685], ["Ga", 0.1667, 0.1667, 0.1685], ["Ga", 0.3333, 0.5, 0.1685], ["Ga", 0.5, 0.8333, 0.1685], ["Ga", 0.5, 0.3333, 0.1685], ["Ga", 0.6667, 0.6667, 0.1685], ["Ga", 0.8333, 1.0, 0.1685], ["Ga", 0.6667, 0.1667, 0.1685], ["Ga", 0.8333, 0.5, 0.1685], ["Ga", 0.0, 0.8333, 0.1685], ["Ga", 1.0, 0.3333, 0.1685], ["N", 0.0, 0.5, 0.1824], ["N", 0.1667, 0.8333, 0.1824], ["N", 0.0, 0.0, 0.1824], ["N", 0.1667, 0.3333, 0.1824], ["N", 0.3333, 0.6667, 0.1824], ["N", 0.3333, 0.1667, 0.1824], ["N", 0.5, 0.5, 0.1824], ["N", 0.6667, 0.8333, 0.1824], ["N", 0.5, 0.0, 0.1824], ["N", 0.6667, 0.3333, 0.1824], ["N", 0.8333, 0.6667, 0.1824], ["N", 0.8333, 0.1667, 0.1824], ["Ga", 0.0, 0.5, 0.2247], ["Ga", 0.1667, 0.8333, 0.2247], ["Ga", 0.0, 0.0, 0.2247], ["Ga", 0.1667, 0.3333, 0.2247], ["Ga", 0.3333, 0.6667, 0.2247], ["Ga", 0.3333, 0.1667, 0.2247], ["Ga", 0.5, 0.5, 0.2247], ["Ga", 0.6667, 0.8333, 0.2247], ["Ga", 0.5, 0.0, 0.2247], ["Ga", 0.6667, 0.3333, 0.2247], ["Ga", 0.8333, 0.6667, 0.2247], ["Ga", 0.8333, 0.1667, 0.2247], ["N", 0.1667, 0.6667, 0.2386], ["N", 0.3333, 1.0, 0.2386], ["N", 0.1667, 0.1667, 0.2386], ["N", 0.3333, 0.5, 0.2386], ["N", 0.5, 0.8333, 0.2386], ["N", 0.5, 0.3333, 0.2386], ["N", 0.6667, 0.6667, 0.2386], ["N", 0.8333, 1.0, 0.2386], ["N", 0.6667, 0.1667, 0.2386], ["N", 0.8333, 0.5, 0.2386], ["N", 0.0, 0.8333, 0.2386], ["N", 1.0, 0.3333, 0.2386], ["H", 0.3333, 1.0, 0.2606], ["H", 0.1667, 0.1667, 0.2606], ["H", 0.3333, 0.5, 0.2606], ["H", 0.5, 0.8333, 0.2606], ["H", 0.6667, 0.6667, 0.2606], ["H", 0.6667, 0.1667, 0.2606], ["H", 0.8333, 0.5, 0.2606], ["H", 0.0, 0.8333, 0.2606], ["H", 1.0, 0.3333, 0.2606], ["O", 0.3204, 0.6577, 0.6462], ["Sc", 0.7488, 0.586, 0.8162], ["O", 0.0226, 0.166, 0.6912], ["Al", 0.6977, 0.5663, 0.7286], ["O", 0.9588, 0.4503, 0.8127], ["O", 0.8509, 0.3619, 0.6968], ["O", 0.6355, 0.9572, 0.6977], ["O", 0.8417, 0.5366, 0.7404], ["Sc", 0.1525, 0.5231, 0.9349], ["O", 0.2332, 0.5528, 0.8023], ["O", 0.1798, 0.8682, 0.9625], ["O", 0.8937, 0.7421, 0.7888], ["Al", 0.1876, 0.8122, 0.8857], ["O", 0.0092, 0.0304, 0.9583], ["Sc", 0.1812, 0.6834, 0.6714], ["Sc", 0.4858, 0.2422, 0.7864], ["O", 0.1426, 0.0219, 0.7973], ["Sc", 0.8104, 0.9889, 0.6745], ["O", 0.7192, 0.1494, 0.7973], ["O", 0.3056, 0.9698, 0.9126], ["O", 0.0306, 0.8306, 0.8887], ["O", 0.6259, 0.6684, 0.8057], ["O", 0.3373, 0.8518, 0.6951], ["O", 0.0609, 0.2493, 0.7988], ["O", 0.895, 0.4712, 0.8982], ["Sc", 0.8678, 0.1283, 0.7742], ["O", 0.8338, 0.6696, 0.6464], ["Al", 0.5036, 0.979, 0.6831], ["O", 0.1833, 0.3556, 0.9593], ["O", 0.8313, 0.8296, 0.6889], ["O", 0.6815, 0.5693, 0.8573], ["Al", 0.6817, 0.1222, 0.8777], ["O", 0.806, 0.627, 0.9633], ["O", 0.3479, 0.4104, 0.9095], ["O", 0.6884, 0.8291, 0.6463], ["O", 0.4354, 0.8159, 0.8056], ["O", 0.6478, 0.2574, 0.7468], ["Sc", 0.2971, 0.942, 0.7301], ["Al", 0.1541, 0.1501, 0.6652], ["O", 0.1649, 0.7667, 0.7992], ["Al", 0.7753, 0.3049, 0.8177], ["O", 0.3648, 0.1351, 0.7465], ["O", 0.679, 0.7003, 0.7434], ["Al", 0.0874, 0.3989, 0.816], ["O", 0.2629, 0.987, 0.8625], ["Sc", 0.0061, 0.8428, 0.6725], ["O", 0.8517, 0.1643, 0.6479], ["Sc", 0.5135, 0.4478, 0.8816], ["O", 0.0203, 0.682, 0.696], ["Al", 0.1197, 0.0103, 0.8738], ["Sc", 0.5539, 0.7764, 0.7298], ["O", 0.2021, 0.6999, 0.9122], ["Sc", 0.169, 0.0209, 0.9387], ["O", 0.5225, 0.658, 0.6935], ["Al", 0.431, 0.0906, 0.8864], ["O", 0.5269, 0.4106, 0.7338], ["O", 0.4957, 0.1441, 0.6948], ["Sc", 0.3561, 0.9106, 0.8314], ["Al", 0.0506, 0.0938, 0.8134], ["O", 0.5083, 0.0022, 0.9616], ["O", 0.1199, 0.1112, 0.905], ["Sc", 0.1994, 0.3171, 0.8755], ["O", 0.3698, 0.4493, 0.8512], ["Al", 0.3387, 0.3609, 0.9453], ["Sc", 0.4238, 0.551, 0.8131], ["Al", 0.6623, 0.6332, 0.9468], ["O", 0.8378, 0.1457, 0.8943], ["Al", 0.8204, 0.3589, 0.7347], ["O", 0.6498, 0.3329, 0.6464], ["O", 0.3089, 0.6673, 0.961], ["Sc", 0.8186, 0.481, 0.9383], ["Al", 0.4905, 0.1893, 0.6582], ["O", 0.4985, 0.4925, 0.9614], ["Al", 0.0736, 0.8544, 0.7848], ["O", 0.7819, 0.2701, 0.8553], ["O", 0.9468, 0.3222, 0.7488], ["O", 0.9915, 0.5003, 0.9594], ["O", 0.145, 0.8112, 0.6461], ["O", 0.1458, 0.6293, 0.7492], ["Al", 0.6752, 0.6776, 0.669], ["O", 0.6682, 0.3753, 0.8074], ["O", 0.0659, 0.3507, 0.9083], ["Sc", 0.7701, 0.8289, 0.7799], ["O", 0.8126, 0.1553, 0.9568], ["Al", 0.5482, 0.9775, 0.7842], ["O", 0.6609, 0.9314, 0.7643], ["O", 0.0995, 0.8454, 0.7464], ["O", 0.2324, 0.3213, 0.7363], ["O", 0.4559, 0.2553, 0.881], ["O", 0.1984, 0.7268, 0.8536], ["Sc", 0.36, 0.5304, 0.6695], ["Al", 0.0685, 0.6349, 0.8266], ["Sc", 0.9943, 0.3265, 0.6732], ["O", 0.5124, 0.0138, 0.8631], ["O", 0.1607, 0.0327, 0.6937], ["O", 0.019, 0.0075, 0.6453], ["O", 0.381, 0.5917, 0.7515], ["Al", 0.2866, 0.7148, 0.7786], ["O", 0.3322, 0.1805, 0.6474], ["Al", 0.9364, 0.3403, 0.8806], ["O", 0.6927, 0.5636, 0.9144], ["Sc", 0.1551, 0.457, 0.737], ["Sc", 0.8222, 0.4935, 0.6696], ["O", 0.1745, 0.4983, 0.6939], ["Sc", 0.8524, 0.6258, 0.8797], ["Sc", 0.3264, 0.8433, 0.9425], ["O", 0.3191, 0.197, 0.9587], ["O", 0.9343, 0.0201, 0.7501], ["O", 0.9261, 0.6404, 0.8405], ["O", 0.6008, 0.1435, 0.9093], ["Al", 0.5122, 0.2442, 0.7261], ["O", 0.1038, 0.1249, 0.8502], ["O", 0.4504, 0.0607, 0.8006], ["Sc", 0.1007, 0.112, 0.7279], ["O", 0.8707, 0.9927, 0.8067], ["O", 0.4142, 0.3903, 0.7881], ["Al", 0.02, 0.668, 0.7344], ["O", 0.7015, 0.5488, 0.6914], ["Sc", 0.966, 0.1569, 0.9285], ["Al", 0.3955, 0.4346, 0.7523], ["O", 0.3999, 0.8746, 0.7553], ["O", 0.9988, 0.4952, 0.648], ["O", 0.6779, 0.31, 0.9601], ["O", 0.1854, 0.322, 0.6491], ["O", 0.6671, 0.7853, 0.9583], ["O", 0.0741, 0.3777, 0.8544], ["O", 0.4996, 0.0358, 0.6471], ["Al", 0.6514, 0.1479, 0.9453], ["O", 0.5207, 0.5357, 0.6465]]}, "definitions": "The barrier for holes is the channel's valence edge less the insulator's, and that for electrons is the insulator's conduction edge less the channel's. By our own rule, the glass's valence edge passes over one filled level for every 20 anions, which in oxides usually puts it 0.2 to 0.7 eV under the highest, and with nitrogen can put it further. Its conduction edge passes over up to as many empty levels that are spread over fewer than ten atoms.", "run_times": ["r²SCAN and HSE06 on the channel's crystal (4 atoms): 11 s on 16 vCPUs (Intel Xeon).", "melt, quench and vibrations of the glass with PET-MAD, 6 runs (115 atoms): 2,733 to 3,621 s each on 4 vCPUs (AMD EPYC).", "r²SCAN relaxation of the glass in the DFT code, 6 runs (115 atoms): 91 to 997 s each on 16 vCPUs (AMD EPYC, Intel Xeon).", "levels of the glass in the DFT code, once with HSE06 and twice with dielectric-dependent PBE0, 6 runs (115 atoms): 231 to 349 s each on 16 vCPUs (AMD EPYC, Intel Xeon).", "melt and quench of the insulator on the channel with PET-MAD, 10 runs (297 atoms): 709 to 1,213 s each on 16 vCPUs (AMD EPYC, Intel Xeon).", "r²SCAN relaxation of the stack in the DFT code, 10 runs (387 atoms): 383 to 1,516 s each on 16 vCPUs (AMD EPYC, Intel Xeon)."]}